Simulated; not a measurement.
{"formula": "Sc2PtAu", "space_group": "Pmc2_1", "property": "optical response and colour of a metal", "method": {"name": "r²SCAN", "program": "dft", "known_error": "In our tests on 21 metals, its reflectance near 633 nm missed the measured one by 4 percentage points in the median, but by 19 to 28 in copper, TiN and AuAl₂, and in an earlier test by 38 in VN."}, "notes": ["The spectrum is that of independent particles, without local fields or spin–orbit coupling. The free electrons' damping isn't calculated, but taken as 0.1 eV. The transitions between bands are smeared by 0.1 eV, and their lifetimes, which would smooth peaks and dips, are left out.", "A reflectance is a flat surface's at normal incidence, and the colour is that of its mirror reflection in daylight. They and ε are means over polarisations. The film is free-standing and has that mean ε, and the sunlight is AM1.5G. The sphere is far smaller than the wavelength, and a value for a range is a mean over photon energy.", "r²SCAN puts the filled d bands of Au too high, so any transitions from them begin too low, in a true metal by some tenths of an eV.", "The lowest plasmon is taken as the first energy at which ε₁ rises through zero with an ε₂ under 2, or under 5 if that zero is sharp. The strongest peak of energy loss can lie far higher. Over 8 eV ε₁ often grazes zero, so the plasmon can be many eV wide, and another zero could have counted. Its energy hasn't been tested against measurement."], "values": {"unscreened_plasma_energy_of_free_electrons_eV": 3.4, "least_unscreened_plasma_energy_over_polarisations_eV": 2.81, "polarisation_of_plasmon_and_onset": "along c", "lowest_plasmon_eV": 11.96, "interband_onset_eV": null, "reflectance_percent": {"450 nm": 43, "550 nm": 48, "633 nm": 48, "650 nm": 48}, "permittivity_at_633_nm": {"ε1": 0.58, "ε2": 16}, "interband_ε2": {"0.5 eV": 88, "0.75 eV": 50, "1 eV": 32, "1.25 eV": 20, "1.5 eV": 16, "2 eV": 16, "3 eV": 11, "5 eV": 8.7}, "colour_CIELAB": {"L*": 75, "a*": -1, "b*": 5, "C*": 5}, "sunlight_absorbed_by_an_opaque_piece_percent": 44, "daylight_through_a_10_nm_film_percent": 32, "width_of_hyperbolic_range_eV": 0.0, "absorption_of_a_small_sphere_in_water_um2_per_um3": {"400 to 700 nm": 18, "700 to 1350 nm": 7.5}, "mean_interband_ε2_from_800_to_2500_nm": 36}, "structure": {"cell": {"a": 4.477, "b": 5.318, "c": 6.48}, "sites": [["Sc", "2a", 0, 0.1148, 0], ["Sc", "2b", 0.5, 0.4079, 0.3655], ["Pt", "2a", 0, 0.4068, 0.6402], ["Au", "2b", 0.5, 0.0844, 0.719]], "relaxed_in": "r²SCAN", "starting_structure": "a guess, made by putting other elements into another crystal's structure, and relaxing or resizing it with learned potentials"}, "ground_state": {"method": "r²SCAN", "program": "dft", "energy_above_hull_meV_per_atom": 8, "magnetic_order": "none"}, "notes_on_the_results": {"notes": ["The free electrons' plasma energy is 3.40 eV (3.3 along a, 2.8 along b and 4.0 along c). The plasmon is given for light polarised along c, where the crystal conducts best. That polarisation's ε₁ first rises through zero at 3.84 eV, but with an ε₂ of 7.0 that is too damped to count as a plasmon. The lowest zero that is sharp, or has little loss, is the plasmon at 11.96 eV.", "For light polarised along c, the ε₂ of the transitions between bands is already over 1 at 0.3 eV, the lowest energy that is looked at, so no onset is given. A clear window, in which it stays under 1 just above the plasmon, is looked for only where the plasmon lies under 5 eV.", "At 633 nm, by axis, ε is 1.9 + 11i along a, 1.9 + 17i along b and −2.1 + 19i along c. Depending on the polarisation, it reflects 41% along a, 49% along b and 55% along c, a contrast of 15 points by the unrounded values.", "The absorption of a small sphere of it in water has no strong, clear peak between 0.5 and 5 eV, but rises to 55 μm² per μm³ by 5 eV. The sphere's plasmon needs ε₁ near −3.5 and a small ε₂.", "From 1.67 eV to 3.74 eV, ε₁ is negative for one polarisation and positive for another, and that is the widest of several such stretches. But to count as hyperbolic it has to be larger in size than ε₂ in both, and no such range is 0.05 eV wide. Within that stretch it comes nearest at 2.36 eV, where ε is 5.4 + 9.9i along a, −0.98 + 14i along b and −5.0 + 12i along c."]}, "run_times": {"this_property": ["r²SCAN single point with independent-particle optics (8 atoms, 420 k-points, 210-point k-mesh for the optics, 135 bands, k·p interpolation between the k-points): 97 s on 4 vCPUs (AMD EPYC)."]}}